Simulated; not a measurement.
{"formula": "La8Co2Ru", "space_group": "C2/m", "property": "Bader charges", "method": {"name": "r²SCAN, with Bader's analysis of the density", "program": "our DFT code", "known_error": "In our tests on over 100 crystals, our DFT code's and VASP's mean charges of an element differed by 0.01 e in the median, and by about 0.3 e at most, in perchlorates, where our DFT code's match a calculation with all the electrons."}, "notes": ["Sites are numbered by element in the order of the structure's list, and are given only where an element's atoms differ by 0.05 e or more.", "A Bader charge is not an oxidation state: in a salt it's usually smaller, and in an alloy it also counts how the atoms share the space.", "Our own script averages the atoms' charges, and gives any maximum of the density on a bond between two like atoms of a non-metal or metalloid to those atoms.", "Electrons between the atoms, as in an electride, count as an atom's unless the density has a maximum there.", "The remaining notes are on the crystal's structure and ground state.", "r²SCAN puts the magnetic metals Cr, Fe and Co too low in energy beside many of their compounds, so one that has been made can seem unstable, most of all where that element is among its competing phases."], "caution": "The crystal's structure or ground state is in some doubt; see the notes after the results.", "structure": {"cell": {"a": 12.428, "b": 8.678, "c": 6.567, "beta": 102.33}, "sites": [["La", "4i", 0.162, 0, 0.7843], ["La", "4i", 0.4078, 0, 0.24], ["La", "8j", 0.1266, 0.2133, 0.2859], ["Co", "4i", 0.3164, 0, 0.5905], ["Ru", "2a", 0, 0, 0]], "relaxed_in": "r²SCAN", "starting_structure": "a calculated one from the Alexandria database"}, "values": {"mean_charges_e": {"La": 0.65, "Co": -1.68, "Ru": -1.85}, "charges_of_unlike_sites_e": {"La1": 0.52, "La2": 0.61, "La3": 0.74}, "mean_basin_volumes_Å3": {"La": 32.7, "Co": 26.4, "Ru": 31.7}}, "ground_state": {"method": "r²SCAN", "program": "our DFT code", "energy_above_hull_meV_per_atom": 89, "magnetic_order": "none"}, "notes_on_the_results": {"notes": ["The remaining notes are on the crystal's structure and ground state.", "The crystal's relaxation moved far from the starting structure."]}, "run_times": {"this_property": ["Our DFT code, r²SCAN single point with Bader charges (11 atoms, 288 k-points): 35 s on 16 vCPUs (Intel Xeon)."]}}